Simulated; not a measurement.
{"formula": "C10H8ClN3O4", "space_group": "P2_1", "property": "band gap", "method": {"name": "HSE06, without phonons or spin–orbit coupling, but for the values that name the coupling", "program": "dft", "known_error": ""}, "notes": ["HSE06's band edges were sought on its k-mesh, at points where the ground state's bands lie at or near their edges, and where its own levels pointed to a narrower gap. So a place that symmetry doesn't fix is usually taken from those bands, and is only rough.", "Coordinates of k are in the reciprocal axes of the conventional cell."], "structure": {"cell": {"a": 9.001, "b": 5.662, "c": 10.529, "beta": 97.53}, "sites": [["C", "2a", 0.0147, 0, 0.3161], ["C", "2a", 0.0562, 0.1665, 0.412], ["C", "2a", 0.1056, 0.8017, 0.3097], ["C", "2a", 0.1279, 0.5445, 0.7734], ["C", "2a", 0.1841, 0.1398, 0.499], ["C", "2a", 0.2334, 0.7666, 0.3969], ["C", "2a", 0.2488, 0.0685, 0.0681], ["C", "2a", 0.2692, 0.9377, 0.4903], ["C", "2a", 0.3618, 0.1709, 0.1483], ["C", "2a", 0.4404, 0.824, 0.0915], ["H", "2a", 0.0142, 0.82, 0.5829], ["H", "2a", 0.1366, 0.1279, 0.0355], ["H", "2a", 0.2177, 0.2708, 0.5722], ["H", "2a", 0.2368, 0.7268, 0.975], ["H", "2a", 0.3018, 0.61, 0.3942], ["H", "2a", 0.3682, 0.3365, 0.1986], ["H", "2a", 0.4117, 0.5424, 0.7884], ["H", "2a", 0.4901, 0.171, 0.9146], ["O", "2a", 0.1187, 0.5605, 0.891], ["O", "2a", 0.2433, 0.5689, 0.7192], ["O", "2a", 0.4177, 0.0356, 0.6778], ["O", "2a", 0.4878, 0.7446, 0.567], ["N", "2a", 0.3008, 0.8527, 0.0336], ["N", "2a", 0.4004, 0.9033, 0.5846], ["N", "2a", 0.4798, 0.0152, 0.1613], ["Cl", "2a", 0.056, 0.5867, 0.1946]], "relaxed_in": "r²SCAN+rVV10", "starting_structure": "a measured one from the Crystallography Open Database"}, "values": {"band_gap_eV": 3.59, "gap_type": "indirect", "valence_top_at": "zone-boundary point k = (0.5, 0, −0.5)", "conduction_bottom_at": "near k = (0.5, 0.4, −0.25)", "least_direct_gap_eV": 3.63, "least_direct_gap_at": "near k = (0.5, 0.4, −0.25)", "band_gap_with_spin_orbit_eV": 3.59}, "ground_state": {"method": "r²SCAN+rVV10", "program": "dft", "energy_above_hull_meV_per_atom": 359, "band_gap_eV": 2.6, "magnetic_order": "none"}, "notes_on_the_results": {"notes": ["Spin–orbit coupling doesn't change the gap in r²SCAN on this structure, and so is taken not to change HSE06's.", "The remaining notes are on the crystal's structure and ground state.", "Its volume ends 7% smaller than in the measured structure from which it began. The calculation leaves out thermal and zero-point expansion."]}, "run_times": {"this_property": ["HSE06 single point with band energies (52 atoms, 24 k-points, bands at 6 k-points): 74 s on 32 vCPUs (Intel Xeon).", "r²SCAN single point, 2 runs (52 atoms): 6 s (24 k-points) and 13 s (80 k-points) on 16 vCPUs (AMD EPYC).", "r²SCAN single point with band energies, 3 runs (52 atoms, 24 k-points): from 15 s (bands at 50 k-points) to 40 s (bands at 62 k-points) on 16 vCPUs, summing to 82 s.", "r²SCAN+SOC single point with band energies (52 atoms, 24 k-points, with a search for the band edges over many further k-points): 84 s on 16 vCPUs (AMD EPYC).", "Together these used 89 vCPU-minutes.", "Of these, the runs added for a study of the band edges with spin–orbit coupling (methods run: r²SCAN, r²SCAN+SOC) used 49 vCPU-minutes.", "A calculation may also rest on runs that weren't added for it."]}}